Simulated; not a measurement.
{"material": "V3B2", "structure_type": "space group P4/mbm", "space_group": "P4/mbm (127)", "method": "Plane-wave PAW DFT, on a perfect, fully ordered crystal. r²SCAN, PBEsol and RPBE each relaxed it at 0 K within its space group, and searched its primitive cell for a lower electronic or magnetic state. Each keeps its own lattice. The main method is r²SCAN, whose lattice and moments any further method takes, with no such search. Spin–orbit coupling is left out unless it's named. The linearised Boltzmann equation was solved with harmonic phonons and their couplings from density-functional perturbation theory. It leaves out thermal expansion, anharmonicity, defects, and scattering by other electrons or by spins. A mean resistivity is that of the mean conductivity. A mean free path is the Fermi surface's ρλ over the resistivity, unless it's weighted by the current.", "lab_check": "This method missed its lab check. At room temperature the main method differed from the measured phonon-limited resistivities of 10 compounds by a factor of 1.6 on average (7 too low). Studies of one compound can differ by 70%. It differed from 16 less certain values, most of which include defects' resistance, by a factor of 1.9 on average (15 too low).", "conventional_cell_by_method": {"r²SCAN": {"a_A": 5.7008, "c_A": 3.0054}, "PBEsol": {"a_A": 5.6778, "c_A": 2.9829}, "RPBE": {"a_A": 5.7586, "c_A": 3.0363}}, "primitive_cell_in_r²SCAN": {"vectors_A": [[5.7008, 0.0, 0.0], [0.0, 5.7008, 0.0], [0.0, 0.0, 3.0054]], "fractional_sites": [["V", 0.0, 0.0, 0.0], ["V", 0.5, 0.5, 0.0], ["V", 0.1784, 0.6784, 0.5], ["V", 0.8216, 0.3216, 0.5], ["V", 0.3216, 0.1784, 0.5], ["V", 0.6784, 0.8216, 0.5], ["B", 0.3893, 0.8893, 0.0], ["B", 0.6107, 0.1107, 0.0], ["B", 0.1107, 0.3893, 0.0], ["B", 0.8893, 0.6107, 0.0]]}, "by_method": {"r²SCAN": {"resistivity_uohm_cm": {"295 K": {"along a": 11.9, "along c": 6.8, "mean": 9.54}, "373 K": {"along a": 16.8, "along c": 9.6, "mean": 13.4}, "673 K": {"along a": 34.5, "along c": 20.0, "mean": 27.8}}, "at_295_K": {"mean_free_path_nm": {"along a": 14.2, "along c": 14.7}, "current_weighted_mean_free_path_nm": {"along a": 15.8, "along c": 15.9}}, "on_the_0_K_Fermi_surface": {"electron_phonon_coupling": 0.181, "transport_coupling": {"along a": 0.187, "along c": 0.185}, "log_mean_phonon_meV": 41.5, "squared_plasma_energy_eV2": {"along a": 13.4, "along c": 23.2}}}, "PBEsol": {"resistivity_uohm_cm": {"295 K": {"along a": 11.1, "along c": 6.46, "mean": 8.94}, "373 K": {"along a": 15.5, "along c": 9.1, "mean": 12.6}, "673 K": {"along a": 32.2, "along c": 19.1, "mean": 26.2}}, "at_295_K": {"mean_free_path_nm": {"along a": 14.4, "along c": 14.9}, "current_weighted_mean_free_path_nm": {"along a": 16.1, "along c": 16.2}}, "on_the_0_K_Fermi_surface": {"electron_phonon_coupling": 0.169, "transport_coupling": {"along a": 0.172, "along c": 0.168}, "log_mean_phonon_meV": 41.3, "squared_plasma_energy_eV2": {"along a": 13.8, "along c": 23.1}}}, "RPBE": {"resistivity_uohm_cm": {"295 K": {"along a": 12.7, "along c": 7.37, "mean": 10.2}, "373 K": {"along a": 17.7, "along c": 10.3, "mean": 14.3}, "673 K": {"along a": 36.3, "along c": 21.4, "mean": 29.4}}, "at_295_K": {"mean_free_path_nm": {"along a": 13.2, "along c": 13.6}, "current_weighted_mean_free_path_nm": {"along a": 14.6, "along c": 14.8}}, "on_the_0_K_Fermi_surface": {"electron_phonon_coupling": 0.178, "transport_coupling": {"along a": 0.182, "along c": 0.18}, "log_mean_phonon_meV": 39.5, "squared_plasma_energy_eV2": {"along a": 12.5, "along c": 21.2}}}}, "mean_resistivity_at_295_K": {"range_across_methods_as_percent_of_their_mean": 14.0, "over_copper's_in_the_same_functional": {"r²SCAN": 5.75, "PBEsol": 5.51, "RPBE": 5.49}}, "convergence_in_r²SCAN_at_295_K": {"meshes": {"electrons": [12, 12, 20], "phonons": [3, 3, 5], "scattering": [12, 12, 20]}, "compared_with": "only a scattering mesh of half the divisions", "largest_change_of_the_resistivity_along_an_axis_percent": -0.9}, "run_times": ["r²SCAN relaxation of the crystal, with a search for lower electronic states, in the DFT code (10 atoms): 183 s on 32 vCPUs (Intel Xeon).", "PBEsol relaxation of the crystal, with a search for lower electronic states, in the DFT code (10 atoms): 29 s on 32 vCPUs (AMD EPYC).", "RPBE relaxation of the crystal, with a search for lower electronic states, in the DFT code (10 atoms): 48 s on 32 vCPUs (Intel Xeon).", "r²SCAN phonons and phonon-limited resistivity, in the DFT code, 2 runs (10 atoms): 112 to 116 s each on one H100.", "PBEsol phonons and phonon-limited resistivity, in the DFT code (10 atoms): 66 s on one H100.", "RPBE phonons and phonon-limited resistivity, in the DFT code (10 atoms): 78 s on one H100.", "PBEsol phonons and phonon-limited resistivity, in the DFT code (10 atoms): 745 s on 32 vCPUs (AMD EPYC).", "RPBE phonons and phonon-limited resistivity, in the DFT code (10 atoms): 1,353 s on 32 vCPUs (Intel Xeon)."]}